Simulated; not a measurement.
{"material": "amorphous Hf₄₆Al₃₈Si₁₆ oxide", "nominal_atomic_percent": {"Al": 13.52, "Hf": 16.37, "O": 64.41, "Si": 5.69}, "how_its_cells_were_made": "The learned potential PET-MAD-S 1.6 cooled 6 melts of about 103 atoms (starting temperature 3700 to 4300 K) at 81 to 95 K/ps, with its pressure corrected to DFT's, to 45% of their starting temperature, and then to 300 K in a few ps. VASP, in r²SCAN+rVV10 without spin, then relaxed each glass's atoms and volume at 0 K. Springs kept the hot anions from pairing. So fast a quench leaves more disorder than a real glass has, and the composition may really crystallise or unmix.", "cell": "Number 6 of 6. One cell's values scatter about the glass's.", "atoms_in_the_cell": {"Al": 14, "Hf": 16, "O": 65, "Si": 6}, "structure": {"method": "A learned potential's quench, last relaxed in r²SCAN+rVV10 by our DFT code.", "cubic_cell_side_angstrom": 10.759, "positions_angstrom": {"Al": [[9.44, 10.19, 3.2], [2.04, 5.15, 7.9], [4.51, 0.69, 5.52], [8.77, 6.97, 3.63], [4.85, 1.98, 8.24], [5.54, 6.66, 2.55], [9.35, 5.0, 9.83], [3.47, 0.24, 2.61], [0.62, 7.39, 10.4], [0.59, 8.74, 7.61], [0.14, 5.18, 1.69], [1.1, 5.51, 5.44], [2.73, 3.03, 10.26], [0.21, 8.55, 4.8]], "Hf": [[9.46, 6.21, 6.64], [6.72, 6.44, 9.75], [3.53, 5.91, 0.2], [6.08, 3.68, 0.16], [0.38, 1.68, 2.2], [1.89, 2.67, 4.99], [3.74, 8.38, 8.69], [1.86, 0.71, 7.8], [7.92, 1.05, 1.18], [3.11, 5.13, 3.26], [5.71, 3.74, 4.85], [8.57, 8.71, 8.63], [6.26, 7.67, 5.9], [9.48, 3.77, 3.92], [7.17, 0.39, 6.51], [3.26, 8.33, 4.89]], "O": [[9.62, 8.23, 6.94], [2.69, 6.36, 4.8], [5.96, 2.34, 9.51], [10.48, 5.88, 0.07], [10.03, 4.53, 5.7], [0.73, 6.22, 7.39], [0.17, 10.35, 2.14], [5.78, 5.49, 6.17], [6.81, 10.67, 10.73], [2.26, 1.49, 3.01], [2.68, 9.82, 1.59], [1.54, 8.62, 6.06], [10.69, 6.81, 5.02], [0.66, 1.76, 6.43], [3.72, 3.4, 4.28], [5.8, 4.92, 8.83], [0.57, 1.24, 9.1], [4.84, 3.36, 7.03], [10.28, 3.53, 1.94], [8.11, 9.8, 1.99], [4.35, 8.4, 6.67], [3.79, 6.74, 2.06], [6.86, 7.72, 7.99], [1.91, 5.23, 1.54], [4.02, 3.81, 0.45], [7.98, 6.72, 5.22], [4.78, 0.52, 1.48], [3.22, 1.9, 8.95], [1.92, 4.17, 6.43], [10.11, 3.53, 9.4], [8.74, 6.1, 8.58], [4.81, 7.15, 9.81], [2.31, 7.24, 9.85], [2.29, 4.55, 9.52], [1.29, 2.45, 0.37], [7.59, 3.75, 4.32], [1.59, 8.67, 3.61], [5.71, 5.77, 0.78], [5.91, 1.65, 5.06], [8.84, 1.32, 6.02], [5.27, 5.09, 3.38], [0.01, 10.41, 7.28], [5.71, 8.78, 1.26], [7.33, 7.29, 2.47], [9.68, 1.46, 0.32], [4.45, 9.83, 9.84], [7.98, 10.46, 8.16], [5.15, 7.64, 4.2], [3.65, 5.88, 7.66], [3.95, 10.3, 4.25], [9.57, 8.49, 3.62], [1.27, 4.46, 3.95], [9.04, 1.15, 2.87], [10.55, 8.42, 9.26], [0.08, 2.23, 4.12], [6.9, 2.63, 1.55], [7.88, 8.02, 10.65], [2.12, 9.54, 8.34], [0.69, 7.95, 1.26], [10.41, 10.37, 4.8], [6.98, 9.5, 5.55], [7.78, 4.8, 10.56], [3.0, 1.28, 6.11], [5.22, 0.55, 7.24], [9.62, 5.63, 2.9]], "Si": [[4.95, 4.94, 7.46], [10.71, 2.25, 10.11], [10.29, 0.64, 6.07], [5.31, 10.2, 0.4], [1.32, 9.16, 2.07], [7.32, 8.54, 1.36]]}}, "density": {"method": "The volume that VASP's r²SCAN+rVV10 gave after the learned potential's quench.", "known_error": "It was 4% from the measured density (root mean square) in 45 oxide glasses and dense films.", "g_per_cm3": 5.92}, "thermal_conductivity": {"method": "Calculated by the harmonic theory of Allen and Feldman, in r²SCAN+rVV10 without spin, by our plane-wave PAW DFT code. That relaxed the cell's atoms again at its volume, to 0.003 eV/Å, and found its force constants by perturbation theory, at 500 eV and Γ. They were interpolated to 4×4×4 wavevectors, with the long-ranged forces of the Born charges. A mode's diffusivity sums its couplings to the others by the heat flux, and we gave that sum's delta function a Gaussian's standard deviation of 1.3 meV, which is four spacings of the lower half of the modes. The modes have Bose–Einstein statistics, and the structure is frozen at every temperature. Anharmonicity, the long free paths of sound waves, any electrons' heat and a film's interfaces are left out.", "known_error": "It usually reads low, and it failed its check on films. For about 55 bulk oxide glasses at room temperature, it gave a median 0.8 of the measured value, and 0.65 to 1.1 for eight in ten. About a quarter of those were measured as diffusivities, which we multiplied by our own heat capacities. For 19 oxide and nitride films the median was 0.8 too, but that range was 0.5 to 1.6, and it predicted the changes between one laboratory's films no better than assuming none. In–Zn and In–Ga–Zn oxides read 0.45 to 0.75, and no oxide of Hf or Zr could be checked. Other temperatures are nearly unchecked, and the cold values can be much lower still, as Si₃N₄'s was at 100 K.", "at_300_k_w_per_m_k": 0.761, "along_x_y_and_z_at_300_k_w_per_m_k": [0.786, 0.718, 0.778], "by_temperature_w_per_m_k": {"100 K": 0.34, "150 K": 0.489, "200 K": 0.607, "250 K": 0.695, "300 K": 0.761, "400 K": 0.846, "500 K": 0.896, "600 K": 0.927}}, "dielectric_response": {"method": "Perturbation theory in r²SCAN+rVV10 by our DFT code, on a shifted 2×2×2 mesh, with the ions' part from the harmonic modes at Γ. One soft mode can dominate that part in a cell.", "known_error": "These weren't themselves checked against measurements. In 356 oxide cells both constants were a median 2% above those of a method in VASP, whose static constant erred by about 25% against measured oxides. That one was 1.6 to 1.8 times too high for five of nine films with much La or Zr, and only 0.4 to 0.6 of the four highest measured constants, those of Nb₂O₅, SrTa₂O₆, LaLuO₃ and a bismuth borate.", "electronic_dielectric_constant": 3.33, "static_dielectric_constant": 10.8, "mean_born_charges_e": {"Al": 2.9, "Hf": 4.63, "O": -2.08, "Si": 3.37}}, "run_times": ["r²SCAN+rVV10 relaxation, perturbation theory with a field and Allen–Feldman sums in our DFT code (101 atoms): 569 s on 16 vCPUs (AMD EPYC)."]}